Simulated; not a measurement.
{"compound": "Cr(C6H6)2", "formula": "C12H12Cr", "g_per_mol": 208.2, "ligands_with_charges_guessed_from_their_bond_lengths": {"C6H6": "c1ccccc1, bound by 6 C"}, "crystal": "The start is a measured structure (at 100 K, Lyssenko et al., 2006, doi:10.1021/jp057516v; COD 1505734). As it's used here, it's in Pa-3 and is made of molecules, with 4 C12H12Cr in a primitive cell.", "method": "Plane-wave PAW DFT in VASP 6.6.1, at 520 eV, without spin–orbit coupling. rev-vdW-DF2 relaxed the crystal, with its cell and in its starting symmetry unless a mode at Γ proved clearly unstable, and the free molecule. r²SCAN-D4, r²SCAN+rVV10 and, in all but the dearest crystals, PBE0-D4 are single points on those structures. The compound is taken to stay this crystal and to evaporate whole: melting, other crystal forms, the loss of a ligand and decomposition weren't calculated, so a value doesn't show that it can be sublimed. Each molecule is in a cube that keeps it over 9 Å from its images, with a dipole correction. The crystal's k-mesh is 2×2×2 for its energies, in a primitive cell of 9.5×9.5×9.5 Å. PBE0's exact exchange is cut off at 7 Å in both phases. No larger or smaller molecule was tried in the vapour. Every method shares rev-vdW-DF2's harmonic vibrations. The crystal has no thermal expansion or disorder, which overstates the entropy of sublimation and the pressure. The gas is ideal, with one conformer and any mirror image. Above its melting point the real pressure is the liquid's, which is lower. The vibrations come from finite differences, of 0.015 Å in the gas and 0.015 Å in the crystal, in a cell of 200 atoms at one k-point, with Phonopy and no dipole–dipole correction. Imaginary modes count as real, and none as under 8 cm⁻¹. By our own approximation, each group that can turn has a weak further spring, so that its entropy tends to a free rotor's and doesn't grow without limit.", "known_errors": ["In a check against measurements, rev-vdW-DF2 met our marks for enthalpies and temperatures, but missed our mark for changes between like compounds. They're mostly halides, carbonyls, cyclopentadienyls and β-diketonates, with no amide or alkoxide. Some vibrations, single points and gases' shapes were redone after its first scores.", "On 69 measured crystals the enthalpy's mean error was 13% in rev-vdW-DF2, 13% in r²SCAN-D4, 19% in r²SCAN+rVV10 and 11% in PBE0-D4, with biases of +8%, +3%, +17% and +3%. Part of that is the measurements', as two of one compound differ by 13% on average, in the 39 that have several. In rev-vdW-DF2 the change between 92 like pairs was off by 14 kJ/mol (81% of its mean size), with the right sign in 40 of the 53 changes of 10 kJ/mol or more.", "On 29, the kelvins at which a measured pressure is reached were off by 8%, 12%, 8% and 12%, in that order of methods, and the pressures by a mean 1.0, 1.6, 1.0 and 1.7 powers of ten. For the 16 metal-organics, hypothetical packings included, log10 of the calculated pressure over the measured one averaged +1.2, +1.9, +0.1 and +2.4, and 9 M(acac)3's entropies of sublimation were 12 to 20% too high, which r²SCAN+rVV10's high enthalpies offset.", "Hypothetical packings were off by 24% in 25 enthalpies and 15% in 6 temperatures, in rev-vdW-DF2. The worst temperature, ZrBr4's, was off by -44%.", "A second DFT program, our DFT code, repeated 44 early crystals' static energies on the same structures. It differed by a mean 1.5% in r²SCAN+rVV10, but was always lower in rev-vdW-DF2: by 4 to 7% for compounds with carbon, and by up to 18% for halides.", "In small crystals, 680 eV (six tested) or finer grids (five) moved the static energies by 0.6% at most. Another 3 Å on the least vacuum and the mesh's least repeat (eleven) moved them by up to 0.3%, or 2% in SbI3. A larger cell for the vibrations moved six crystals' entropies by up to 1.6%, and their lowest optical modes by up to 7%, but in 39 whose first cell had forces of over 0.04 eV/Å it moved the entropy by up to 6%, and in 17 of those a low mode by 10 to 58%. ", "For a random 30 early molecules of over 35 atoms, a longer search of the gas's shapes, from another seed, gained at most 0.6 kJ/mol (0.3% of the static energy). "], "spin": {"net_unpaired_electrons": "0", "about": "The lowest that was found in r²SCAN, for the molecule in its starting shape. It's held in both phases, with the crystal's molecules parallel.", "others_in_kJ_per_mol_above_it": {"2": 146, "4": 383}}, "sublimation": [{"change": "Cr(C6H6)2, crystal → Cr(C6H6)2, gas", "static_energy_kJ_per_mol": {"rev-vdW-DF2": 94.2, "r²SCAN-D4": 87.3, "r²SCAN+rVV10": 101.0, "PBE0-D4": 83.5, "range": "17.5 kJ/mol, 19% of their mean size"}, "enthalpy_at_298_K_kJ_per_mol": {"rev-vdW-DF2": 89.3, "r²SCAN-D4": 82.5, "r²SCAN+rVV10": 96.1, "PBE0-D4": 78.7, "range": "17.4 kJ/mol, 20% of their mean size"}, "entropy_at_298_K_and_1_bar_J_per_mol_K": 169, "zero_point_change_kJ_per_mol": -2.1}], "vapour_pressure_over_the_crystal": {"°C": [25, 75, 125, 175], "log10_Pa": {"r²SCAN-D4": [-0.6, 1.5, 3.0, 4.2], "r²SCAN+rVV10": [-3.0, -0.6, 1.2, 2.6], "PBE0-D4": [0.1, 2.0, 3.5, 4.6]}, "K_at_which_it_is_133_Pa_(1_Torr)": {"rev-vdW-DF2": 399, "r²SCAN-D4": 368, "r²SCAN+rVV10": 430, "PBE0-D4": 351, "range": "79 K, 20% of their mean size"}}, "parts_of_the_first_static_energy_kJ_per_mol": {"parting_the_rigid_molecules_in_rev-vdW-DF2": 94.9, "their_relaxing_in_the_gas_in_rev-vdW-DF2": -0.8, "the_D4_term_of_r²SCAN-D4": 54.8, "the_D4_term_of_PBE0-D4": 90.5}, "in_rev-vdW-DF2": {"mean_bonds_Å": {"measured": {"Cr–C": 2.141}, "relaxed_crystal": {"Cr–C": 2.133}, "gas": {"Cr–C": 2.132}}, "crystal": {"density_g_per_cm3": 1.597, "short_contacts_between_molecules_Å": {"C···H": 2.77, "H···H": 2.31, "C···C": 3.76}, "lowest_optical_modes_at_Γ_cm-1": "46 46 49 50 50 50 61 61 61 61 61 63", "space_group": "Pa-3", "hall_symbol": "-P 2ac 2ab 3", "cell_Å_and_degrees": [9.532, 9.532, 9.532, 90.0, 90.0, 90.0], "fractional_sites": "Cr 0.0000 0.0000 0.0000; C 0.7825 0.9538 0.9747; C 0.8535 0.8326 0.0248; H 0.6946 0.9978 0.0339; H 0.8200 0.7812 0.1218"}, "gas": {"Cr(C6H6)2": {"search": "The learned potential OrbMol-v2 relaxed 16 shaken starts, with any groups turned, and no other isomer tried. DFT relaxed the shape that it has in the crystal's start, and the potential's lowest. They ended within 0.3 kJ/mol. One ring was then turned halfway to its next atom and it was relaxed again, which gained under 0.3 kJ/mol, if anything.", "ligand_atoms_at_bonding_distance": "Cr has 12 C", "dipole_D": 0.0, "symmetry_within_0.3_Å": {"symmetry_number": 12}, "lowest_modes_cm-1": "48 149 149 271 344 344 379 379 442 442 476 495", "structure_Å": "Cr 0.000 0.000 0.000; C -1.527 0.479 -1.408; C -1.229 1.626 -0.624; C -1.838 -0.753 -0.773; C -1.242 1.540 0.793; C -1.851 -0.838 0.644; C -1.553 0.308 1.427; C 1.851 0.838 -0.644; C 1.838 0.753 0.773; C 1.553 -0.308 -1.427; C 1.527 -0.479 1.408; C 1.242 -1.540 -0.793; C 1.229 -1.626 0.624; H -1.462 0.531 -2.498; H -0.935 2.559 -1.113; H -2.012 -1.649 -1.376; H -0.957 2.408 1.395; H -2.034 -1.800 1.132; H -1.507 0.228 2.517; H 2.034 1.800 -1.132; H 2.012 1.649 1.376; H 1.507 -0.228 -2.517; H 1.462 -0.531 2.498; H 0.957 -2.408 -1.395; H 0.935 -2.559 1.113"}}}, "run_times": ["r²SCAN single point on a molecule, to choose its spin, in VASP, 3 runs (25 atoms): 57 to 1,083 s each on 16 vCPUs (AMD EPYC).", "rev-vdW-DF2 relaxation of a crystal and its cell in VASP (100 atoms): 356 s on 16 vCPUs (Intel Xeon).", "rev-vdW-DF2 force constants of a crystal by finite differences in VASP (200 atoms): 3,843 s on 16 vCPUs (Intel Xeon).", "phonons and free energies from the force constants, in Phonopy (100 atoms): 4 s on 4 vCPUs (Intel Xeon).", "single points on a crystal, up to r²SCAN+rVV10, in VASP (100 atoms): 351 s on 16 vCPUs (Intel Xeon).", "single points on a crystal, up to PBE0, in VASP (100 atoms): 1,916 s on 16 vCPUs (Intel Xeon).", "rev-vdW-DF2 single point on a molecule in its crystal's shape, in VASP (25 atoms): 106 s on 16 vCPUs (AMD EPYC).", "a search of a molecule's shapes, with the learned potential OrbMol-v2 (25 atoms): 69 s on 8 vCPUs (AMD EPYC).", "rev-vdW-DF2 relaxation of a molecule in VASP, 3 runs (25 atoms): 251 to 474 s each on 16 vCPUs (AMD EPYC).", "rev-vdW-DF2 force constants of a molecule by finite differences in VASP (25 atoms): 528 s on 16 vCPUs (AMD EPYC).", "single points on a molecule, up to r²SCAN+rVV10, in VASP (25 atoms): 418 s on 16 vCPUs (Intel Xeon).", "single points on a molecule, up to PBE0, in VASP (25 atoms): 202 s on 16 vCPUs (AMD EPYC)."]}